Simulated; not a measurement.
{"fragment": "cyclo[C(CH(CH2)2)CHCC(CH3)(O)CHCH]", "formula": "C10H11O", "face": "Ru(10-15)", "about": "Part of a network of reactions for the thermal atomic layer deposition of Ru on itself. The slab was cut from the crystal at rev-vdW-DF2's lattice (a = 2.711, c = 4.276 Å), and is 7.2 Å thick, with its lowest 50% of atoms held. It has narrow (0001) terraces, between steps of both close-packed sorts. In rev-vdW-DF2's tests of this slab with Cl, CO and an adatom, a finer k-mesh than the energies' moved an energy of adsorption by up to 0.01 eV (0.6%), a wider cell (where the site was the same) by 0.01 eV (0.6%), and more held layers by 0.13 eV (7.0%), where the percentages are of those energies' mean size.", "method": "Plane-wave PAW DFT. rev-vdW-DF2 made the structures and vibrations, from starts that learned potentials proposed, and r²SCAN+rVV10, optB88-vdW and RPBE are single points on those structures. optB88-vdW is close kin to rev-vdW-DF2, so their agreement shows little, and RPBE has no dispersion, so it binds large fragments too weakly. A star marks what is adsorbed. Each fragment is alone in its cell on a clean face, where a film that grows is crowded and rough. Energies are electronic, with no zero-point energy unless they say so. The slab is Ru100, with its lowest 50 atoms held, in a cell of 1.69 nm² by 25 Å, with a dipole correction. Its k-mesh is 2×2 shifted for structures and 2×2 shifted for energies, which are extrapolated from a Gaussian smearing of 0.2 eV. Each energy had a search for lower electronic states. rev-vdW-DF2's also tested for a magnet, and the other methods have spin only where it found one. Free molecules and solids were relaxed in rev-vdW-DF2 too, in cells and meshes of their own, and each method has one cutoff for them and the slab. Atoms count as bonded within 1.22 times the sum of their covalent radii plus 0.1 Å, and hollows of different stacking aren't told apart. Wavenumbers are with the slab held still, so by the reduced mass the stretch of a bond to one of its atoms is too low, by up to about half where that atom is much the lighter.", "search": "The learned potential PET-MAD relaxed 112 starts, which were made by docking it at random sites. It then tried 96 changes to the lowest. Another learned potential relaxed 144 more starts. DFT relaxed 2 of the proposed structures.", "known_errors": ["Against 9 binding energies of H, O and small molecules on Ru, Rh and Ir, derived from measurements, the mean absolute error was 0.33 eV (29% of the mean size) in rev-vdW-DF2, 0.49 (43%) in r²SCAN+rVV10, 0.33 (29%) in optB88-vdW and 0.29 (25%) in RPBE. In rev-vdW-DF2, all of them were too strong. RPBE's error is mostly that of NH₃ and two alkanes, which it binds too weakly or not at all. In rev-vdW-DF2, 7 differences between them of over 0.2 eV (0.61 on average) were 25% off, and 100% had the right sign. So rev-vdW-DF2 missed our pass mark (0.2 eV and 25%, with differences under 50% off and 85% right in sign). Trends between faces are barely tested. No measured case had a halogen, a precursor or a large ligand, or was on Mo or a compound.", "A random 75 early fragments were searched again, about three times as hard and from another seed. In rev-vdW-DF2 that found a state over 0.1 eV lower (3% of a mean formation energy) in 6 of them, by at most 0.8 eV. The larger ones among them had had about 50 to 65 starts on PET-MAD, where later ones have 112."], "first_starts_that_became_something_else_on_PET-MAD": {"[CH3][C]1([O])[C][CH][C]([CH]2[CH2][CH2]2)[CH][CH]1*": 10, "cyclo[C(CH(CH2)2)CCC(CH3)(O)CHCH]* + H*": 7, "cyclo[C(C(CH2)2)CHCC(CH3)(O)CHCH]* + H*": 6, "cyclo[C(C(CH3)(O))CHC(CH(CH2)2)CHCH]*": 5, "others": 28}, "formation_energy_eV": {"reaction": "10 CH4(g) + H2O(g) → cyclo[C(CH(CH2)2)CHCC(CH3)(O)CHCH]* + 15.5 H2(g)", "rev-vdW-DF2": 7.73, "r²SCAN+rVV10": 8.61, "optB88-vdW": 7.88, "RPBE": 12.41, "range": "4.68 eV, 51% of their mean size (0.88 eV without RPBE)", "signs": "agree"}, "in_rev-vdW-DF2": {"bonded": "C to 1 Ru (×6); C to 2 Ru; O to 2 Ru", "bonds_to_the_slab_Å": {"C1–Ru(s)": [2.17], "C6–Ru(s)": [2.11], "C9–Ru(s)": [2.17], "C10–Ru(s)": [2.53], "C12–Ru(s)": [2.05, 2.14], "O18–Ru(s)": [2.06, 2.14], "C19–Ru(s)": [2.18], "C21–Ru(s)": [2.5]}, "own_bonds_Å": {"C1–C4": 1.54, "C4–C6": 1.53, "C4–C9": 1.53, "C9–C10": 1.44, "C10–C12": 1.44, "C12–C13": 1.52, "C13–C14": 1.53, "C13–O18": 1.45, "C13–C19": 1.52, "C9–C21": 1.46, "C19–C21": 1.44}, "bader_charge_e": -1.49, "bader_charges_e": {"C1": -0.18, "C4": 0.09, "C6": -0.2, "C9": -0.1, "C10": -0.12, "C12": -0.3, "C13": 0.49, "C14": 0.02, "O18": -0.96, "C19": -0.12, "C21": -0.13}, "work_function_eV": {"clean": 4.87, "with_it": 4.44}, "d_band_centre_of_the_bonded_atoms_when_clean_eV": -1.46, "largest_move_of_a_slab_atom_Å": 0.13, "wavenumbers_cm-1": "104 127 169 182 216 247 251 284 299 313 356 389 406 431 441 484 496 520 539 573 592 604 629 648 707 736 775 797 849 858 873 917 955 962 965 1020 1031 1041 1065 1073 1083 1135 1147 1186 1203 1238 1252 1299 1312 1340 1381 1385 1412 1421 1426 2760 2781 2859 2894 2917 2926 2935 2953 2991 3002 3015", "poses_and_their_eV_above_it_on_the_structures_mesh": [["C to 1 Ru (×6); C to 2 Ru; O to 2 Ru", 0.0], ["C to 2 Ru (×3); C to 1 Ru (×4); O to 2 Ru", 0.13]], "structure_Å": "C1 0.00 0.00 1.37; H2 1.01 0.43 1.43; H3 0.04 -0.95 1.93; C4 -1.08 0.89 2.01; H5 -0.78 1.10 3.07; C6 -2.40 0.12 2.00; H7 -3.22 0.63 2.52; H8 -2.26 -0.86 2.50; C9 -1.21 2.25 1.31; C10 -0.05 2.95 0.82; H11 0.90 2.36 0.81; C12 0.04 4.37 0.64; C13 -0.99 5.24 1.36; C14 -0.54 5.55 2.79; H15 -1.29 6.19 3.29; H16 -0.41 4.62 3.36; H17 0.43 6.08 2.77; O18 -1.16 6.51 0.68; C19 -2.34 4.54 1.34; H20 -3.13 5.08 1.87; C21 -2.38 3.10 1.44; H22 -3.28 2.67 1.94; Ru(s) -0.38 -0.51 -0.71; Ru(s) -2.95 -0.37 0.01; Ru(s) -1.69 1.84 -0.76; Ru(s) -0.34 4.09 -1.45; Ru(s) 1.72 5.21 -0.18; Ru(s) -1.68 6.48 -1.40; Ru(s) 0.39 7.58 -0.15; Ru(s) -3.00 4.22 -0.71"}, "run_times": ["a search for a fragment's poses with the learned potential PET-MAD (122 atoms): 1,409 s on 16 vCPUs (Intel Xeon).", "relaxations with a learned potential, and not DFT (122 atoms): 27 s on one shared H100.", "rev-vdW-DF2 relaxation of a slab, 3 runs (100 to 122 atoms): 60 to 461 s each on 16 vCPUs (AMD EPYC, Intel Xeon).", "rev-vdW-DF2 single point on a slab, with a search for lower electronic states, 3 runs (100 to 122 atoms): 44 to 1,238 s each on 16 vCPUs (AMD EPYC, Intel Xeon).", "r²SCAN+rVV10 single point on a slab, with a search for lower electronic states, 2 runs (100 to 122 atoms): 226 to 341 s each on 16 vCPUs (AMD EPYC).", "optB88-vdW single point on a slab, with a search for lower electronic states, 2 runs (100 to 122 atoms): 54 to 103 s each on 16 vCPUs (AMD EPYC).", "RPBE single point on a slab, with a search for lower electronic states, 2 runs (100 to 122 atoms): 59 to 104 s each on 16 vCPUs (Intel Xeon).", "rev-vdW-DF2 force constants of an adsorbate by finite differences in the DFT code, 4 runs (122 atoms): 1,516 to 3,951 s each on 16 vCPUs (AMD EPYC, Intel Xeon)."]}